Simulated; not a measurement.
{"subject": "Diffusion of Pd along the Σ19 (331)[1-10] symmetric tilt boundary of Cu (fcc)", "series": ["Solutes and the host's own atoms diffusing along the Σ19 (331)[1-10] symmetric tilt boundary of Cu (fcc), in which the moving element changes", "Diffusion of Pd along grain boundaries of Cu (fcc), in which the boundary changes", "Diffusion of Pd along the Σ19 (331)[1-10] symmetric tilt boundary of metals, in which the host changes"], "method": "Plane-wave PAW r²SCAN, at a cutoff of 450 eV, with no spin–orbit coupling, zero-point energy, tunnelling or entropy. The periodic cell has 224 sites and one defect, 10.1 Å from its images. Its size is fixed, as are the atoms at its second boundary, 11.7 Å away. The perfect crystal's cell has 108 sites, and meshes that are about as dense. A learned potential proposed the defect's forms and the hops between them, some of several atoms at once, within about 4.5 Å of the boundary. An optimiser of ours then relaxed on r²SCAN's forces the forms that might be lowest, and the forms and saddles of the lowest routes, aiming at 0.03 eV/Å, on 4 k-points and with a Gaussian smearing of 0.25 eV. Those runs had no spin. It passed by those of the host's hops that the potential, corrected by the case's DFT results, put about 0.3 eV or more under their route's top. Hops in which atoms pass from site to site in a ring round the cell were left out. Each relaxed hop was traced from end to end, in steps that move no atom by more than about 1 Å, so a short one may have no points but its ends and its top. No frequencies were calculated. Each energy is a single point on 24 k-points, with a search for lower electronic states, extrapolated from a smearing of 0.15 eV. There the program solves a few k-points and interpolates to the rest, and the search's trials take a coarser mesh. The other methods are such single points on r²SCAN's deciding structures, on 24 k-points, scaled to their own volume of Cu: PBEsol (360 eV, lengths × 0.9964) and RPBE (360 eV, lengths × 1.0269). Lengths, charges and moments are r²SCAN's. A route is a chain of hops that carries Pd on without end, at least partly along the named direction, and its migration barrier is its highest point over that defect's lowest form. A guest and its vacancy or extra atom travel together, within about half the cell's width, so routes on which they part are left out. Each activation energy counts from the lowest state in its own cell, so where the boundary binds the mover it can have a higher one than the crystal and still carry more. An activation energy adds the cost of forming that defect from the lowest state of Pd in the same cell, with the host's atoms taken from or given to the perfect crystal.", "known_errors": "In random cases without a gap, a second search, twice as hard and on another potential, changed the easiest direction's value by 0.03 eV on average (2% of the mean value), and by over 0.1 eV in 4 of 32, and the other direction's by 0.02 eV on average (1% of the mean value), and by over 0.1 eV in 3 of 32. In tests, mostly of metals' grain boundaries, a new search in a cell of about twice the area changed the easiest direction's value by 0.15 eV on average (8% of the mean value), and by over 0.1 eV in 7 of 12, and the other direction's by 0.13 eV on average (6% of the mean value), and by over 0.1 eV in 3 of 11. One ordered boundary or interface at 0 K isn't a real one, which is more disordered and has many routes.", "lab_check": "This sort missed its lab check, of activation energies in metals. Differences between guests in one metal were off by 0.41 eV, or 148% of their measured size. Differences between metals' self-diffusion were off by 0.50 eV, or 54% of their measured size. Most guests' measurements are of the triple product, which includes segregation, and were compared with the route's top over the guest in the perfect crystal. The median of three of our higher-energy boundaries stood for a polycrystal. Each was taken in its easiest direction, though a real polycrystal needs the harder ones too.", "clean_boundary": {"method": "r²SCAN", "crystal": "fcc", "sigma": 19, "disorientation_deg": 26.53, "energy_J_m2": 0.893, "excess_volume_A": 0.22, "work_of_separation_J_m2": 2.73, "roomiest_hole_radius_A": 2.01, "roomiest_hole_radius_in_the_bulk_A": 1.79, "repeat_in_coincidence_cells": 2, "found_by": "A search of 4,883 trials on interatomic potentials, ranked by the learned PET-MAD, varied the grains' slide, the boundary's number of atoms and its repeat, at the crystal's composition. r²SCAN relaxed the lowest candidates, and this is the lowest of those that ended soundly, or the simplest that ties with it. Another form lies within 3% of its energy."}, "doubts": ["Some of these results are doubtful; see the notes after them."], "in_the_perfect_crystal": [{"defect": "Pd on a site", "searched": {"PET-MAD": {"starts": 5, "forms": 1}, "r²SCAN": {"forms": 1}}, "forms": [{"form": "A", "Pd": {"neighbours_A": {"Cu": [2.57, 2.57, 2.57, 2.57, 2.57, 2.57, 2.57, 2.57, 2.57, 2.57, 2.57, 2.58]}, "next_atom_beyond_those_A": 3.57, "Voronoi_volume_A3": 12.0, "from_the_nearest_Cu_site_A": 0.0, "Bader_charge_e": -0.41}, "over_the_lowest_form_eV": {"r²SCAN": 0.0}}], "lowest_form_over_the_lowest_state_of_Pd_here_eV": {"r²SCAN": 0.0, "PBEsol": 0.0, "RPBE": 0.0}}, {"defect": "Pd in place of Cu, with one Cu vacancy", "searched": {"PET-MAD": {"starts": 20, "forms": 6, "paths": 8}, "r²SCAN": {"forms": 6, "paths": 2}}, "forms": [{"form": "A", "Pd": {"neighbours_A": {"Cu": [2.53, 2.53, 2.54, 2.54, 2.56, 2.57, 2.6, 2.6, 2.6, 2.6, 2.62]}, "next_atom_beyond_those_A": 3.48, "Voronoi_volume_A3": 13.0, "from_the_nearest_Cu_site_A": 0.09, "Bader_charge_e": -0.39}, "emptiest_Cu_site_before_it_was_emptied": {"neighbours_A": {"Cu": [2.53, 2.53, 2.53, 2.53, 2.53, 2.53, 2.53, 2.53, 2.53, 2.53, 2.53, 2.53]}, "next_atom_beyond_those_A": 3.58, "Voronoi_volume_A3": 11.4}, "nearest_atom_to_that_site_now_A": 2.44, "Pd_to_that_A": 2.44, "over_the_lowest_form_eV": {"r²SCAN": 0.0}}, {"form": "B", "Pd": {"neighbours_A": {"Cu": [2.57, 2.57, 2.57, 2.57, 2.57, 2.57, 2.57, 2.58, 2.58, 2.58, 2.58, 2.58]}, "next_atom_beyond_those_A": 3.57, "Voronoi_volume_A3": 12.1, "from_the_nearest_Cu_site_A": 0.01, "Bader_charge_e": -0.41}, "emptiest_Cu_site_before_it_was_emptied": {"neighbours_A": {"Cu": [2.53, 2.53, 2.53, 2.53, 2.53, 2.53, 2.53, 2.53, 2.53, 2.53, 2.53, 2.53]}, "next_atom_beyond_those_A": 3.58, "Voronoi_volume_A3": 11.4}, "nearest_atom_to_that_site_now_A": 2.48, "Pd_to_that_A": 6.68, "over_the_lowest_form_eV": {"r²SCAN": 0.02}}, {"form": "C", "Pd": {"neighbours_A": {"Cu": [2.56, 2.56, 2.56, 2.56, 2.57, 2.57, 2.57, 2.57, 2.57, 2.57, 2.57, 2.57]}, "next_atom_beyond_those_A": 3.57, "Voronoi_volume_A3": 12.0, "from_the_nearest_Cu_site_A": 0.01, "Bader_charge_e": -0.43}, "emptiest_Cu_site_before_it_was_emptied": {"neighbours_A": {"Cu": [2.53, 2.53, 2.53, 2.53, 2.53, 2.53, 2.53, 2.53, 2.53, 2.53, 2.53, 2.53]}, "next_atom_beyond_those_A": 3.58, "Voronoi_volume_A3": 11.4}, "nearest_atom_to_that_site_now_A": 2.5, "Pd_to_that_A": 3.57, "over_the_lowest_form_eV": {"r²SCAN": 0.04}}], "lowest_form_over_the_lowest_state_of_Pd_here_eV": {"r²SCAN": 1.12, "PBEsol": 1.23, "RPBE": 0.98}, "main_hops": [{"hop": 1, "between_forms": ["A", "A"], "atoms_that_move_A": [["Pd", 2.36]], "Pd_at_the_top": {"neighbours_A": {"Cu": [2.42, 2.42, 2.42, 2.42, 2.74, 2.74, 2.74, 2.74]}, "next_atom_beyond_those_A": 3.29, "Voronoi_volume_A3": 15.0, "Bader_charge_e": -0.29}, "top_over_its_two_ends_eV": {"r²SCAN": [0.95, 0.95]}, "top_over_the_lowest_form_eV": {"r²SCAN": 0.95}}], "lowest_route_in_any_direction": {"hops_in_a_repeat": 5, "repeat_A": 2.53, "highest_hop": 1, "migration_barrier_eV": {"r²SCAN": 0.95, "PBEsol": 0.98, "RPBE": 0.84}}}, {"defect": "Pd as an interstitial, or on a site beside an interstitial Cu atom", "not_calculated": "The learned potential put this defect's forms, and any routes that it found, over 1 eV above another's."}], "at_the_boundary": [{"defect": "Pd on a site", "searched": {"PET-MAD": {"starts": 27, "forms": 11}, "r²SCAN": {"forms": 4}}, "forms": [{"form": "A", "Pd": {"height_A": 2.29, "neighbours_A": {"Cu": [2.57, 2.57, 2.61, 2.61, 2.62, 2.62, 2.65, 2.65, 2.66, 2.66, 2.71, 2.73, 2.73]}, "next_atom_beyond_those_A": 3.64, "Voronoi_volume_A3": 12.7, "from_the_nearest_Cu_site_A": 0.03, "Bader_charge_e": -0.39}, "over_the_lowest_form_eV": {"r²SCAN": 0.0}}, {"form": "B", "Pd": {"height_A": 0.02, "neighbours_A": {"Cu": [2.44, 2.55, 2.56, 2.56, 2.58, 2.59, 2.61, 2.61, 2.77, 2.77, 2.79]}, "next_atom_beyond_those_A": 3.24, "Voronoi_volume_A3": 13.4, "from_the_nearest_Cu_site_A": 0.08, "Bader_charge_e": -0.35}, "over_the_lowest_form_eV": {"r²SCAN": 0.03}}, {"form": "C", "Pd": {"height_A": 1.6, "neighbours_A": {"Cu": [2.44, 2.52, 2.52, 2.58, 2.58, 2.62, 2.63, 2.63, 2.63, 2.64, 2.99]}, "next_atom_beyond_those_A": 3.41, "Voronoi_volume_A3": 13.3, "from_the_nearest_Cu_site_A": 0.13, "Bader_charge_e": -0.36}, "over_the_lowest_form_eV": {"r²SCAN": 0.08}}], "lowest_form_over_the_lowest_state_of_Pd_here_eV": {"r²SCAN": 0.0, "PBEsol": 0.0, "RPBE": 0.0}}, {"defect": "Pd in place of Cu, with one Cu vacancy", "searched": {"PET-MAD": {"starts": 263, "forms": 250, "paths": 668}, "r²SCAN": {"forms": 26, "paths": 23, "further_tops_looked_at": 40}}, "forms": [{"form": "A", "Pd": {"height_A": 0.71, "neighbours_A": {"Cu": [2.69, 2.7, 2.72, 2.73, 2.73, 2.74, 2.74, 2.76, 2.77, 2.79, 2.8]}, "next_atom_beyond_those_A": 3.23, "Voronoi_volume_A3": 15.9, "from_the_nearest_Cu_site_A": 1.14, "Bader_charge_e": -0.25}, "emptiest_Cu_site_before_it_was_emptied": {"height_A": 0.04, "neighbours_A": {"Cu": [2.39, 2.48, 2.51, 2.51, 2.51, 2.51, 2.53, 2.53, 2.73, 2.73, 2.73]}, "next_atom_beyond_those_A": 3.34, "Voronoi_volume_A3": 12.4}, "nearest_atom_to_that_site_now_A": 1.33, "Pd_to_that_A": 1.33, "over_the_lowest_form_eV": {"r²SCAN": 0.0}}, {"form": "B", "Pd": {"height_A": 0.01, "neighbours_A": {"Cu": [2.43, 2.5, 2.53, 2.56, 2.58, 2.64, 2.67, 2.75, 2.79, 2.8, 2.82]}, "next_atom_beyond_those_A": 3.23, "Voronoi_volume_A3": 13.7, "from_the_nearest_Cu_site_A": 0.14, "Bader_charge_e": -0.36}, "emptiest_Cu_site_before_it_was_emptied": {"height_A": 0.04, "neighbours_A": {"Cu": [2.39, 2.48, 2.51, 2.51, 2.51, 2.51, 2.53, 2.53, 2.73, 2.73, 2.73]}, "next_atom_beyond_those_A": 3.34, "Voronoi_volume_A3": 12.4}, "nearest_atom_to_that_site_now_A": 1.37, "Pd_to_that_A": 2.42, "host_atoms_well_off_their_sites": 1, "over_the_lowest_form_eV": {"r²SCAN": 0.33}}, {"form": "C", "Pd": {"height_A": 0.06, "neighbours_A": {"Cu": [2.47, 2.52, 2.53, 2.54, 2.55, 2.58, 2.62, 2.68, 2.7, 2.79]}, "next_atom_beyond_those_A": 3.36, "Voronoi_volume_A3": 13.9, "from_the_nearest_Cu_site_A": 0.09, "Bader_charge_e": -0.36}, "emptiest_Cu_site_before_it_was_emptied": {"height_A": 1.1, "neighbours_A": {"Cu": [2.42, 2.42, 2.44, 2.44, 2.47, 2.47, 2.48, 2.51, 2.51, 2.53, 2.53]}, "next_atom_beyond_those_A": 3.27, "Voronoi_volume_A3": 11.2}, "nearest_atom_to_that_site_now_A": 2.29, "Pd_to_that_A": 2.43, "over_the_lowest_form_eV": {"r²SCAN": 0.34}}, {"form": "D", "Pd": {"height_A": 0.01, "neighbours_A": {"Cu": [2.43, 2.5, 2.55, 2.55, 2.6, 2.65, 2.68, 2.75, 2.81, 2.84, 3.04]}, "next_atom_beyond_those_A": 3.23, "Voronoi_volume_A3": 14.4, "from_the_nearest_Cu_site_A": 0.19, "Bader_charge_e": -0.33}, "emptiest_Cu_site_before_it_was_emptied": {"height_A": 0.04, "neighbours_A": {"Cu": [2.39, 2.48, 2.51, 2.51, 2.51, 2.51, 2.53, 2.53, 2.73, 2.73, 2.73]}, "next_atom_beyond_those_A": 3.34, "Voronoi_volume_A3": 12.4}, "nearest_atom_to_that_site_now_A": 2.03, "Pd_to_that_A": 2.37, "over_the_lowest_form_eV": {"r²SCAN": 0.37}}, {"form": "E", "Pd": {"height_A": 1.05, "neighbours_A": {"Cu": [2.46, 2.48, 2.49, 2.5, 2.52, 2.57, 2.57, 2.57, 2.58, 2.59]}, "next_atom_beyond_those_A": 3.12, "Voronoi_volume_A3": 13.1, "from_the_nearest_Cu_site_A": 0.09, "Bader_charge_e": -0.42}, "emptiest_Cu_site_before_it_was_emptied": {"height_A": 0.04, "neighbours_A": {"Cu": [2.39, 2.48, 2.51, 2.51, 2.51, 2.51, 2.53, 2.53, 2.73, 2.73, 2.73]}, "next_atom_beyond_those_A": 3.34, "Voronoi_volume_A3": 12.4}, "nearest_atom_to_that_site_now_A": 2.08, "Pd_to_that_A": 2.42, "over_the_lowest_form_eV": {"r²SCAN": 0.65}}, {"form": "F", "Pd": {"height_A": 1.06, "neighbours_A": {"Cu": [2.48, 2.48, 2.51, 2.52, 2.53, 2.53, 2.54, 2.57, 2.58, 2.6, 2.6]}, "next_atom_beyond_those_A": 3.38, "Voronoi_volume_A3": 12.2, "from_the_nearest_Cu_site_A": 0.13, "Bader_charge_e": -0.43}, "emptiest_Cu_site_before_it_was_emptied": {"height_A": 0.04, "neighbours_A": {"Cu": [2.39, 2.48, 2.51, 2.51, 2.51, 2.51, 2.53, 2.53, 2.73, 2.73, 2.73]}, "next_atom_beyond_those_A": 3.34, "Voronoi_volume_A3": 12.4}, "nearest_atom_to_that_site_now_A": 1.36, "Pd_to_that_A": 5.27, "host_atoms_well_off_their_sites": 1, "over_the_lowest_form_eV": {"r²SCAN": 0.66}}, {"form": "G", "Pd": {"height_A": 1.07, "neighbours_A": {"Cu": [2.48, 2.48, 2.5, 2.52, 2.53, 2.54, 2.54, 2.55, 2.56, 2.62, 2.62]}, "next_atom_beyond_those_A": 3.38, "Voronoi_volume_A3": 12.2, "from_the_nearest_Cu_site_A": 0.13, "Bader_charge_e": -0.44}, "emptiest_Cu_site_before_it_was_emptied": {"height_A": 0.04, "neighbours_A": {"Cu": [2.39, 2.48, 2.51, 2.51, 2.51, 2.51, 2.53, 2.53, 2.73, 2.73, 2.73]}, "next_atom_beyond_those_A": 3.34, "Voronoi_volume_A3": 12.4}, "nearest_atom_to_that_site_now_A": 2.02, "Pd_to_that_A": 3.87, "over_the_lowest_form_eV": {"r²SCAN": 0.69}}], "main_hops": [{"hop": 1, "between_forms": ["C", "one that isn't listed"], "atoms_that_move_A": [["Cu", 2.22]], "Cu_at_the_top": {"height_A": 0.19, "neighbours_A": {"Cu": [2.38, 2.44, 2.45, 2.51, 2.54], "Pd": [2.6]}, "next_atom_beyond_those_A": 2.88, "Voronoi_volume_A3": 14.6, "Bader_charge_e": 0.11}, "top_over_the_lowest_form_eV": {"r²SCAN": 0.57}}, {"hop": 2, "between_forms": ["C", "one that isn't listed"], "atoms_that_move_A": [["Cu", 2.17]], "Cu_at_the_top": {"height_A": 0.27, "neighbours_A": {"Cu": [2.45, 2.47, 2.47, 2.52, 2.62, 2.63, 2.92, 2.97, 2.98], "Pd": [2.67]}, "next_atom_beyond_those_A": 3.08, "Voronoi_volume_A3": 14.5, "Bader_charge_e": 0.11}, "top_over_the_lowest_form_eV": {"r²SCAN": 0.59}}, {"hop": 3, "between_forms": ["one that isn't listed", "D"], "atoms_that_move_A": [["Cu", 2.22]], "Cu_at_the_top": {"height_A": 0.66, "neighbours_A": {"Cu": [2.36, 2.36, 2.38, 2.39, 2.59, 2.68, 2.69, 2.75, 2.95], "Pd": [2.71]}, "next_atom_beyond_those_A": 3.36, "Voronoi_volume_A3": 13.7, "Bader_charge_e": 0.05}, "top_over_the_lowest_form_eV": {"r²SCAN": 0.61}}, {"hop": 4, "between_forms": ["B", "D"], "atoms_that_move_A": [["Pd", 2.26], ["Cu", 1.26]], "Pd_at_the_top": {"height_A": 0.03, "neighbours_A": {"Cu": [2.43, 2.48, 2.55, 2.55, 2.61, 2.67, 2.67]}, "next_atom_beyond_those_A": 3.06, "Voronoi_volume_A3": 15.7, "Bader_charge_e": -0.28}, "top_over_its_two_ends_eV": {"r²SCAN": [0.29, 0.25]}, "top_over_the_lowest_form_eV": {"r²SCAN": 0.62}}, {"hop": 5, "between_forms": ["C", "E"], "atoms_that_move_A": [["Pd", 2.35]], "Pd_at_the_top": {"height_A": 0.63, "neighbours_A": {"Cu": [2.43, 2.46, 2.46, 2.5, 2.53, 2.56, 2.61, 2.75, 2.91, 2.93]}, "next_atom_beyond_those_A": 3.19, "Voronoi_volume_A3": 13.6, "Bader_charge_e": -0.37}, "top_over_its_two_ends_eV": {"r²SCAN": [0.54, 0.22]}, "top_over_the_lowest_form_eV": {"r²SCAN": 0.87}}, {"hop": 6, "between_forms": ["one that isn't listed", "one that isn't listed"], "atoms_that_move_A": [["Cu", 2.17]], "Cu_at_the_top": {"height_A": 0.01, "neighbours_A": {"Cu": [2.41, 2.43, 2.47, 2.47, 2.54, 2.73, 2.74, 2.89, 2.96]}, "next_atom_beyond_those_A": 3.2, "Voronoi_volume_A3": 14.6, "Bader_charge_e": 0.09}, "top_over_the_lowest_form_eV": {"r²SCAN": 0.88}}, {"hop": 7, "between_forms": ["one that isn't listed", "one that isn't listed"], "atoms_that_move_A": [["Cu", 2.18]], "Cu_at_the_top": {"height_A": 0.67, "neighbours_A": {"Cu": [2.37, 2.37, 2.37, 2.38, 2.57, 2.64, 2.64, 2.65, 2.67, 2.91]}, "next_atom_beyond_those_A": 3.37, "Voronoi_volume_A3": 13.4, "Bader_charge_e": 0.02}, "top_over_the_lowest_form_eV": {"r²SCAN": 0.89}}, {"hop": 8, "between_forms": ["F", "one that isn't listed"], "atoms_that_move_A": [["Cu", 2.23], ["Cu", 1.35]], "Cu_at_the_top": {"height_A": 0.95, "neighbours_A": {"Cu": [2.38, 2.43, 2.44, 2.49, 2.49, 2.69, 2.9, 2.9], "Pd": [2.86]}, "next_atom_beyond_those_A": 3.04, "Voronoi_volume_A3": 14.4, "Bader_charge_e": 0.08}, "top_over_the_lowest_form_eV": {"r²SCAN": 0.91}}, {"hop": 9, "between_forms": ["F", "G"], "atoms_that_move_A": [["Cu", 2.42], ["Cu", 1.15]], "Cu_at_the_top": {"height_A": 0.1, "neighbours_A": {"Cu": [2.37, 2.4, 2.46, 2.49, 2.49, 2.58, 2.62]}, "next_atom_beyond_those_A": 3.08, "Voronoi_volume_A3": 14.9, "Bader_charge_e": 0.07}, "top_over_its_two_ends_eV": {"r²SCAN": [0.27, 0.24]}, "top_over_the_lowest_form_eV": {"r²SCAN": 0.93}}], "lowest_route_along_[1-10]": {"hops_in_a_repeat": 8, "repeat_A": {"[1-10]": 2.53, "[11-6]": 0.0}, "highest_hop": 4, "migration_barrier_eV": {"r²SCAN": 0.62, "PBEsol": 0.69, "RPBE": 0.52}}, "lowest_route_along_[11-6]": {"hops_in_a_repeat": 32, "repeat_A": {"[1-10]": 0.0, "[11-6]": 11.02}, "highest_hop": 9, "migration_barrier_eV": {"r²SCAN": 0.93, "PBEsol": 0.99, "RPBE": 0.74}}}, {"defect": "Pd as an interstitial, or on a site beside an interstitial Cu atom", "searched": {"PET-MAD": {"starts": 173, "forms": 51, "paths": 547}, "r²SCAN": {"forms": 16, "paths": 9, "further_tops_looked_at": 9}}, "forms": [{"form": "A", "Pd": {"height_A": 2.31, "neighbours_A": {"Cu": [2.59, 2.59, 2.6, 2.62, 2.64, 2.64, 2.66, 2.67, 2.7, 2.71, 2.71, 2.72, 2.73]}, "next_atom_beyond_those_A": 3.23, "Voronoi_volume_A3": 12.9, "from_the_nearest_Cu_site_A": 0.08, "Bader_charge_e": -0.35}, "Cu_atom_farthest_off_a_site": {"height_A": 0.12, "neighbours_A": {"Cu": [2.23, 2.28, 2.3, 2.3, 2.32, 2.34, 2.38, 2.4]}, "next_atom_beyond_those_A": 3.06, "Voronoi_volume_A3": 10.7, "from_the_nearest_Cu_site_A": 1.93}, "Pd_to_that_A": 3.23, "host_atoms_well_off_their_sites": 1, "over_the_lowest_form_eV": {"r²SCAN": 0.0}}, {"form": "B", "Pd": {"height_A": 2.3, "neighbours_A": {"Cu": [2.56, 2.58, 2.59, 2.63, 2.63, 2.64, 2.65, 2.65, 2.66, 2.68, 2.71, 2.73, 2.73]}, "next_atom_beyond_those_A": 3.64, "Voronoi_volume_A3": 12.7, "from_the_nearest_Cu_site_A": 0.07, "Bader_charge_e": -0.39}, "Cu_atom_farthest_off_a_site": {"height_A": 0.08, "neighbours_A": {"Cu": [2.23, 2.26, 2.3, 2.31, 2.32, 2.34, 2.39, 2.44]}, "next_atom_beyond_those_A": 2.83, "Voronoi_volume_A3": 10.6, "from_the_nearest_Cu_site_A": 1.92}, "Pd_to_that_A": 4.3, "host_atoms_well_off_their_sites": 1, "over_the_lowest_form_eV": {"r²SCAN": 0.05}}, {"form": "C", "Pd": {"height_A": 0.01, "neighbours_A": {"Cu": [2.42, 2.53, 2.55, 2.56, 2.57, 2.58, 2.62, 2.65, 2.79, 2.87, 2.9]}, "next_atom_beyond_those_A": 3.12, "Voronoi_volume_A3": 13.6, "from_the_nearest_Cu_site_A": 0.17, "Bader_charge_e": -0.33}, "Cu_atom_farthest_off_a_site": {"height_A": 0.08, "neighbours_A": {"Cu": [2.23, 2.27, 2.29, 2.3, 2.34, 2.34, 2.37, 2.42]}, "next_atom_beyond_those_A": 2.89, "Voronoi_volume_A3": 10.6, "from_the_nearest_Cu_site_A": 1.9}, "Pd_to_that_A": 4.2, "host_atoms_well_off_their_sites": 1, "over_the_lowest_form_eV": {"r²SCAN": 0.07}}, {"form": "D", "Pd": {"height_A": 1.72, "neighbours_A": {"Cu": [2.49, 2.52, 2.55, 2.55, 2.56, 2.57, 2.6, 2.62, 2.66, 2.69, 2.72]}, "next_atom_beyond_those_A": 3.24, "Voronoi_volume_A3": 13.0, "from_the_nearest_Cu_site_A": 0.09, "Bader_charge_e": -0.37}, "Cu_atom_farthest_off_a_site": {"height_A": 0.03, "neighbours_A": {"Cu": [2.23, 2.25, 2.28, 2.29, 2.34, 2.47, 2.49, 2.66, 2.79], "Pd": [2.49]}, "next_atom_beyond_those_A": 3.44, "Voronoi_volume_A3": 10.7, "from_the_nearest_Cu_site_A": 1.88}, "Pd_to_that_A": 2.49, "host_atoms_well_off_their_sites": 1, "over_the_lowest_form_eV": {"r²SCAN": 0.21}}, {"form": "E", "Pd": {"height_A": 0.87, "neighbours_A": {"Cu": [2.48, 2.48, 2.49, 2.49, 2.55, 2.57, 2.58, 2.59, 2.65, 2.65]}, "next_atom_beyond_those_A": 2.99, "Voronoi_volume_A3": 12.8, "from_the_nearest_Cu_site_A": 0.15, "Bader_charge_e": -0.39}, "Cu_atom_farthest_off_a_site": {"height_A": 0.09, "neighbours_A": {"Cu": [2.24, 2.26, 2.29, 2.3, 2.32, 2.35, 2.38, 2.44]}, "next_atom_beyond_those_A": 2.83, "Voronoi_volume_A3": 10.6, "from_the_nearest_Cu_site_A": 1.93}, "Pd_to_that_A": 4.55, "host_atoms_well_off_their_sites": 1, "over_the_lowest_form_eV": {"r²SCAN": 0.25}}, {"form": "F", "Pd": {"height_A": 0.11, "neighbours_A": {"Cu": [2.34, 2.35, 2.39, 2.41, 2.43, 2.43, 2.47, 2.55, 2.82, 2.95]}, "next_atom_beyond_those_A": 3.3, "Voronoi_volume_A3": 11.8, "from_the_nearest_Cu_site_A": 1.91, "Bader_charge_e": -0.46}, "over_the_lowest_form_eV": {"r²SCAN": 0.92}}], "main_hops": [{"hop": 1, "between_forms": ["D", "one that isn't listed"], "atoms_that_move_A": [["Cu", 2.2], ["Cu", 2.14], ["Cu", 1.92]], "Cu_at_the_top": {"height_A": 0.18, "neighbours_A": {"Cu": [2.26, 2.26, 2.28, 2.32, 2.35, 2.38, 2.45, 2.58]}, "next_atom_beyond_those_A": 3.0, "Voronoi_volume_A3": 11.3, "Bader_charge_e": -0.06}, "top_over_the_lowest_form_eV": {"r²SCAN": 0.68}}, {"hop": 2, "between_forms": ["D", "D"], "atoms_that_move_A": [["Pd", 2.38], ["Cu", 2.36], ["Cu", 2.36]], "Pd_at_the_top": {"height_A": 1.76, "neighbours_A": {"Cu": [2.41, 2.45, 2.45, 2.47, 2.54, 2.66, 2.66, 2.67, 2.67]}, "next_atom_beyond_those_A": 3.14, "Voronoi_volume_A3": 13.4, "Bader_charge_e": -0.36}, "top_over_its_two_ends_eV": {"r²SCAN": [0.5, 0.5]}, "top_over_the_lowest_form_eV": {"r²SCAN": 0.71}}, {"hop": 3, "between_forms": ["E", "F"], "atoms_that_move_A": [["Cu", 2.36], ["Cu", 2.31], ["Pd", 2.25]], "Pd_at_the_top": {"height_A": 0.0, "neighbours_A": {"Cu": [2.34, 2.36, 2.48, 2.48, 2.5, 2.5, 2.53, 2.61, 2.66, 2.81]}, "next_atom_beyond_those_A": 3.45, "Voronoi_volume_A3": 12.3, "Bader_charge_e": -0.45}, "top_over_its_two_ends_eV": {"r²SCAN": [0.87, 0.2]}, "top_over_the_lowest_form_eV": {"r²SCAN": 1.12}}], "lowest_route_along_[1-10]": {"hops_in_a_repeat": 4, "repeat_A": {"[1-10]": 2.53, "[11-6]": 0.0}, "highest_hop": 2, "migration_barrier_eV": {"r²SCAN": 0.71, "PBEsol": 0.74, "RPBE": 0.6}}, "lowest_route_along_[11-6]": {"hops_in_a_repeat": 10, "repeat_A": {"[1-10]": 5.06, "[11-6]": 11.02}, "highest_hop": 3, "migration_barrier_eV": {"r²SCAN": 1.12, "PBEsol": 1.16, "RPBE": 0.94}}}], "result": {"in the perfect crystal": {"carried_in_r²SCAN_by": "Pd in place of Cu, with one Cu vacancy", "activation_energy_eV": {"r²SCAN": 2.07, "PBEsol": 2.2, "RPBE": 1.82}}, "along [1-10]": {"carried_in_r²SCAN_by": "Pd in place of Cu, with one Cu vacancy", "activation_energy_eV": {"r²SCAN": 1.16, "PBEsol": 1.3, "RPBE": 1.02}}, "along [11-6]": {"carried_in_r²SCAN_by": "Pd in place of Cu, with one Cu vacancy", "activation_energy_eV": {"r²SCAN": 1.48, "PBEsol": 1.6, "RPBE": 1.24}}, "segregation_energy_eV_negative_if_bound": {"r²SCAN": -0.19, "PBEsol": -0.19, "RPBE": -0.14}, "easiest_top_over_the_lowest_state_in_the_perfect_crystal_eV": {"r²SCAN": 0.97, "PBEsol": 1.11, "RPBE": 0.88}, "easiest_direction_less_the_perfect_crystal_eV": {"r²SCAN": -0.91, "PBEsol": -0.9, "RPBE": -0.8}, "agreement": "The methods agree on the sign. In r²SCAN, PBEsol and RPBE the activation energy is lower along the boundary. They span 0.11 eV, or 12% of the largest.", "with_the_segregation_energy_counted": {"about": "That difference plus the segregation energy is the change in the activation energy of the flux of Pd, while it's dilute and in equilibrium with the perfect crystal. A strongly bound one soon fills its sites, and then gains less.", "easiest_direction_less_the_perfect_crystal_eV": {"r²SCAN": -1.09, "PBEsol": -1.09, "RPBE": -0.94}, "agreement": "The methods agree on the sign. In r²SCAN, PBEsol and RPBE that flux has a lower activation energy along the boundary. They span 0.15 eV, or 14% of the largest."}, "log10_rates": {"about": "The common logarithm of (kT/h) exp(−E/kT), per second, with that activation energy as E. The prefactor is assumed, and entropies and correlation are left out, so it may be off by a few powers of ten.", "at_100_C": {"easiest direction": {"r²SCAN": -2.8, "PBEsol": -4.7, "RPBE": -0.9, "spread": 3.8}, "perfect crystal": {"r²SCAN": -15.1, "PBEsol": -16.8, "RPBE": -11.7, "spread": 5.1}}, "at_400_C": {"easiest direction": {"r²SCAN": 4.5, "PBEsol": 3.4, "RPBE": 5.5, "spread": 2.1}, "perfect crystal": {"r²SCAN": -2.4, "PBEsol": -3.3, "RPBE": -0.5, "spread": 2.8}}}}, "structures": {"of": "Pd in place of Cu, with one Cu vacancy, at the boundary, relaxed in r²SCAN", "cell_A": [[10.1135, 0.0, 0.0], [5.0567, 11.0209, 0.0], [0.0, 0.0, 23.4153]], "boundary_at_z_A": 11.71, "symbols": "Cu Cu Cu Cu Cu Cu Cu Cu Cu Cu Cu Cu Cu Cu Cu Cu Cu Cu Cu Cu Cu Cu Cu Cu Cu Cu Cu Cu Cu Cu Cu Cu Cu Cu Cu Cu Cu Cu Cu Cu Cu Cu Cu Cu Cu Cu Cu Cu Cu Cu Cu Cu Cu Cu Cu Cu Cu Cu Cu Cu Cu Cu Cu Cu Cu Cu Cu Cu Cu Cu Cu Cu Cu Cu Cu Cu Cu Cu Cu Cu Cu Cu Cu Cu Cu Cu Cu Cu Cu Cu Cu Cu Cu Cu Cu Cu Cu Cu Cu Cu Cu Cu Cu Cu Cu Cu Cu Cu Cu Cu Cu Cu Cu Cu Cu Cu Cu Cu Cu Cu Cu Cu Cu Cu Cu Cu Cu Cu Cu Cu Cu Cu Cu Cu Cu Cu Cu Cu Cu Cu Cu Cu Cu Cu Cu Cu Cu Cu Cu Cu Cu Cu Cu Cu Cu Cu Cu Cu Cu Cu Cu Cu Cu Cu Cu Cu Cu Cu Cu Cu Cu Cu Cu Cu Cu Cu Cu Cu Cu Cu Cu Cu Cu Cu Cu Cu Cu Cu Cu Cu Cu Cu Cu Cu Cu Cu Cu Cu Cu Cu Cu Cu Cu Cu Cu Cu Cu Cu Cu Cu Cu Cu Cu Cu Cu Cu Cu Cu Cu Cu Cu Cu Pd", "lowest_form_A": [[1.26, 10.59, 0.04], [1.26, 7.37, 0.92], [0.0, 1.46, 1.1], [1.26, 3.48, 1.74], [0.0, 9.27, 1.76], [0.0, 3.76, 21.65], [1.26, 8.99, 21.68], [0.0, 6.97, 22.31], [1.26, 1.86, 22.49], [1.26, 5.08, 23.37], [3.79, 10.59, 0.04], [3.79, 7.37, 0.92], [2.53, 1.46, 1.1], [3.79, 3.48, 1.74], [2.53, 9.27, 1.76], [2.53, 3.76, 21.65], [3.79, 8.99, 21.68], [2.53, 6.97, 22.31], [3.79, 1.86, 22.49], [3.79, 5.08, 23.37], [6.32, 10.59, 0.04], [6.32, 7.37, 0.92], [5.06, 1.46, 1.1], [6.32, 3.48, 1.74], [5.06, 9.27, 1.76], [5.06, 3.76, 21.65], [6.32, 8.99, 21.68], [5.06, 6.97, 22.31], [6.32, 1.86, 22.49], [6.32, 5.08, 23.37], [8.85, 10.59, 0.04], [8.85, 7.37, 0.92], [7.58, 1.46, 1.1], [8.85, 3.48, 1.74], [7.58, 9.27, 1.76], [7.58, 3.76, 21.65], [8.85, 8.99, 21.68], [7.58, 6.97, 22.31], [8.85, 1.86, 22.49], [8.85, 5.08, 23.37], [-0.0, 5.63, 2.31], [1.26, 0.13, 2.72], [1.26, 7.7, 3.34], [0.0, 2.15, 3.49], [1.26, 4.24, 4.11], [-0.0, 9.7, 4.28], [-0.0, 6.26, 4.92], [1.26, 0.69, 5.16], [0.0, 2.75, 5.87], [1.26, 8.27, 5.85], [1.26, 4.81, 6.55], [-0.0, 10.27, 6.8], [-0.0, 6.84, 7.43], [1.26, 1.25, 7.62], [-0.0, 3.34, 8.25], [1.26, 8.82, 8.36], [1.26, 5.37, 8.95], [-0.0, 10.92, 9.4], [0.02, 7.22, 9.98], [1.26, 2.04, 10.02], [0.02, 4.11, 10.62], [1.26, 9.19, 10.73], [1.26, 0.38, 11.75], [1.26, 3.82, 12.65], [0.03, 9.44, 12.8], [0.02, 1.78, 13.42], [-0.02, 5.38, 14.1], [1.26, 10.88, 14.38], [1.26, 3.32, 15.04], [0.02, 8.85, 15.18], [1.26, 6.78, 15.78], [-0.0, 1.31, 15.95], [0.0, 4.76, 16.64], [1.26, 10.32, 16.83], [0.0, 8.27, 17.55], [1.26, 2.74, 17.55], [1.26, 6.21, 18.26], [-0.0, 0.74, 18.48], [0.0, 4.18, 19.13], [1.26, 9.76, 19.29], [0.0, 7.67, 19.93], [1.26, 2.18, 20.07], [1.26, 5.64, 20.69], [0.0, 0.12, 21.1], [2.53, 5.63, 2.32], [3.79, 0.13, 2.72], [3.79, 7.7, 3.34], [2.53, 2.15, 3.49], [3.79, 4.24, 4.12], [2.53, 9.7, 4.28], [2.53, 6.26, 4.92], [3.79, 0.69, 5.16], [2.53, 2.74, 5.87], [3.79, 8.27, 5.86], [3.79, 4.81, 6.56], [2.53, 10.27, 6.8], [2.53, 6.84, 7.43], [3.79, 1.26, 7.62], [2.53, 3.34, 8.25], [3.79, 8.82, 8.37], [3.78, 5.38, 8.98], [2.53, 10.92, 9.4], [2.5, 7.22, 9.98], [3.78, 2.04, 10.03], [2.5, 4.11, 10.62], [3.78, 9.14, 10.77], [3.74, 5.96, 11.7], [3.81, 0.38, 11.76], [3.78, 3.68, 12.63], [2.5, 9.44, 12.8], [3.77, 7.5, 13.5], [2.51, 1.78, 13.42], [2.55, 5.38, 14.11], [3.78, 10.88, 14.37], [3.8, 3.3, 15.05], [2.51, 8.85, 15.18], [3.79, 6.78, 15.86], [2.53, 1.31, 15.96], [2.53, 4.76, 16.64], [3.79, 10.33, 16.83], [2.53, 8.27, 17.55], [3.79, 2.74, 17.55], [3.8, 6.2, 18.28], [2.53, 0.74, 18.48], [2.53, 4.18, 19.13], [3.79, 9.76, 19.29], [2.53, 7.67, 19.93], [3.79, 2.18, 20.07], [3.79, 5.64, 20.7], [2.53, 0.12, 21.1], [5.06, 5.63, 2.32], [6.32, 0.13, 2.72], [6.32, 7.7, 3.34], [5.06, 2.15, 3.49], [6.32, 4.24, 4.12], [5.06, 9.7, 4.29], [5.06, 6.26, 4.92], [6.32, 0.69, 5.15], [5.06, 2.75, 5.86], [6.32, 8.27, 5.86], [6.32, 4.81, 6.56], [5.06, 10.27, 6.8], [5.06, 6.83, 7.42], [6.32, 1.26, 7.61], [5.06, 3.34, 8.25], [6.32, 8.82, 8.38], [6.32, 5.37, 8.98], [5.05, 10.9, 9.43], [5.04, 7.23, 9.95], [6.32, 2.04, 10.03], [5.04, 4.09, 10.62], [6.32, 9.12, 10.78], [6.32, 5.96, 11.68], [6.32, 0.39, 11.78], [6.32, 3.67, 12.63], [5.04, 9.5, 12.8], [6.32, 7.52, 13.48], [5.05, 1.76, 13.45], [5.06, 5.38, 14.04], [6.32, 10.89, 14.38], [6.32, 3.31, 15.04], [5.05, 8.87, 15.2], [6.32, 6.78, 15.85], [5.06, 1.31, 15.97], [5.06, 4.75, 16.63], [6.32, 10.33, 16.84], [5.06, 8.27, 17.57], [6.32, 2.74, 17.55], [6.32, 6.2, 18.27], [5.06, 0.74, 18.48], [5.06, 4.18, 19.13], [6.32, 9.76, 19.3], [5.06, 7.67, 19.93], [6.32, 2.18, 20.07], [6.32, 5.64, 20.7], [5.06, 0.12, 21.1], [7.58, 5.63, 2.32], [8.85, 0.13, 2.72], [8.85, 7.7, 3.34], [7.58, 2.15, 3.49], [8.85, 4.24, 4.12], [7.58, 9.7, 4.29], [7.58, 6.26, 4.92], [8.85, 0.69, 5.16], [7.58, 2.75, 5.86], [8.85, 8.27, 5.86], [8.85, 4.81, 6.56], [7.58, 10.27, 6.8], [7.58, 6.83, 7.42], [8.85, 1.26, 7.62], [7.58, 3.34, 8.25], [8.85, 8.82, 8.37], [8.86, 5.38, 8.98], [7.58, 10.9, 9.43], [7.59, 7.23, 9.94], [8.86, 2.04, 10.03], [7.59, 4.09, 10.62], [8.85, 9.14, 10.77], [8.9, 5.96, 11.7], [8.84, 0.38, 11.77], [8.86, 3.68, 12.63], [7.59, 9.5, 12.8], [8.87, 7.5, 13.5], [7.59, 1.76, 13.45], [7.58, 5.38, 14.04], [8.86, 10.88, 14.37], [8.85, 3.3, 15.05], [7.59, 8.87, 15.2], [8.85, 6.78, 15.86], [7.58, 1.31, 15.97], [7.58, 4.75, 16.63], [8.85, 10.33, 16.83], [7.58, 8.27, 17.57], [8.85, 2.74, 17.55], [8.85, 6.2, 18.28], [7.58, 0.74, 18.48], [7.59, 4.18, 19.13], [8.85, 9.76, 19.29], [7.58, 7.67, 19.93], [8.85, 2.18, 20.07], [8.85, 5.64, 20.7], [7.58, 0.12, 21.1], [1.27, 7.04, 12.42]], "top_of_the_easiest_route_A": [[1.26, 10.59, 0.04], [1.26, 7.37, 0.92], [0.0, 1.46, 1.1], [1.26, 3.48, 1.74], [0.0, 9.27, 1.76], [0.0, 3.76, 21.65], [1.26, 8.99, 21.68], [0.0, 6.97, 22.31], [1.26, 1.86, 22.49], [1.26, 5.08, 23.37], [3.79, 10.59, 0.04], [3.79, 7.37, 0.92], [2.53, 1.46, 1.1], [3.79, 3.48, 1.74], [2.53, 9.27, 1.76], [2.53, 3.76, 21.65], [3.79, 8.99, 21.68], [2.53, 6.97, 22.31], [3.79, 1.86, 22.49], [3.79, 5.08, 23.37], [6.32, 10.59, 0.04], [6.32, 7.37, 0.92], [5.06, 1.46, 1.1], [6.32, 3.48, 1.74], [5.06, 9.27, 1.76], [5.06, 3.76, 21.65], [6.32, 8.99, 21.68], [5.06, 6.97, 22.31], [6.32, 1.86, 22.49], [6.32, 5.08, 23.37], [8.85, 10.59, 0.04], [8.85, 7.37, 0.92], [7.58, 1.46, 1.1], [8.85, 3.48, 1.74], [7.58, 9.27, 1.76], [7.58, 3.76, 21.65], [8.85, 8.99, 21.68], [7.58, 6.97, 22.31], [8.85, 1.86, 22.49], [8.85, 5.08, 23.37], [0.0, 5.63, 2.32], [1.26, 0.13, 2.71], [1.26, 7.69, 3.34], [0.0, 2.15, 3.48], [1.26, 4.24, 4.11], [-0.0, 9.69, 4.28], [0.0, 6.25, 4.93], [1.27, 0.68, 5.14], [-0.0, 2.74, 5.86], [1.26, 8.26, 5.84], [1.26, 4.79, 6.56], [-0.02, 10.26, 6.77], [0.02, 6.81, 7.44], [1.26, 1.24, 7.57], [0.0, 3.34, 8.24], [1.24, 8.86, 8.32], [1.3, 5.34, 9.02], [0.0, 10.87, 9.39], [0.05, 7.2, 9.98], [1.23, 1.94, 9.94], [0.04, 4.06, 10.64], [1.27, 9.15, 10.76], [1.27, 0.38, 11.74], [1.27, 3.87, 12.69], [0.01, 9.51, 12.8], [1.23, 7.44, 13.42], [0.03, 1.81, 13.41], [-0.04, 5.4, 14.14], [1.27, 10.9, 14.37], [1.26, 3.31, 15.07], [0.01, 8.88, 15.18], [1.25, 6.81, 15.87], [-0.0, 1.32, 15.96], [0.0, 4.76, 16.65], [1.27, 10.33, 16.82], [-0.0, 8.29, 17.57], [1.26, 2.74, 17.56], [1.26, 6.22, 18.29], [-0.0, 0.75, 18.48], [0.0, 4.18, 19.13], [1.26, 9.76, 19.29], [-0.0, 7.68, 19.94], [1.26, 2.18, 20.07], [1.26, 5.64, 20.7], [0.0, 0.12, 21.1], [2.53, 5.63, 2.31], [3.79, 0.13, 2.71], [3.79, 7.69, 3.34], [2.53, 2.15, 3.48], [3.79, 4.24, 4.11], [2.53, 9.69, 4.28], [2.53, 6.24, 4.9], [3.79, 0.68, 5.13], [2.53, 2.74, 5.84], [3.8, 8.26, 5.84], [3.79, 4.79, 6.56], [2.53, 10.28, 6.76], [2.53, 6.8, 7.36], [3.79, 1.24, 7.57], [2.53, 3.31, 8.21], [3.82, 8.86, 8.32], [3.75, 5.34, 9.02], [2.53, 10.91, 9.4], [2.52, 7.37, 9.71], [3.82, 1.94, 9.94], [2.52, 3.83, 10.6], [3.78, 9.15, 10.76], [3.8, 0.38, 11.74], [3.79, 3.88, 12.69], [2.53, 9.47, 12.8], [3.83, 7.44, 13.41], [2.53, 1.84, 13.38], [2.53, 5.38, 14.26], [3.8, 10.9, 14.37], [3.8, 3.31, 15.07], [2.53, 8.85, 15.16], [3.81, 6.81, 15.87], [2.53, 1.33, 15.96], [2.53, 4.76, 16.69], [3.79, 10.33, 16.82], [2.53, 8.28, 17.56], [3.8, 2.74, 17.56], [3.8, 6.22, 18.29], [2.53, 0.74, 18.48], [2.53, 4.18, 19.14], [3.79, 9.76, 19.3], [2.53, 7.68, 19.93], [3.8, 2.18, 20.07], [3.79, 5.64, 20.7], [2.53, 0.12, 21.11], [5.06, 5.63, 2.32], [6.32, 0.13, 2.72], [6.32, 7.69, 3.34], [5.06, 2.15, 3.48], [6.32, 4.24, 4.12], [5.06, 9.69, 4.28], [5.06, 6.25, 4.93], [6.32, 0.69, 5.14], [5.06, 2.74, 5.86], [6.32, 8.24, 5.86], [6.32, 4.8, 6.57], [5.07, 10.27, 6.77], [5.04, 6.81, 7.45], [6.32, 1.26, 7.6], [5.05, 3.34, 8.24], [6.32, 8.79, 8.38], [6.29, 5.36, 9.01], [5.05, 10.87, 9.39], [5.0, 7.2, 9.99], [6.32, 2.04, 10.01], [5.01, 4.06, 10.64], [6.31, 9.11, 10.78], [6.26, 5.95, 11.7], [6.33, 0.4, 11.76], [6.31, 3.7, 12.65], [5.05, 9.51, 12.8], [6.34, 7.53, 13.48], [5.03, 1.81, 13.41], [5.1, 5.4, 14.14], [6.32, 10.92, 14.36], [6.33, 3.31, 15.05], [5.06, 8.88, 15.18], [6.33, 6.8, 15.86], [5.06, 1.32, 15.96], [5.06, 4.76, 16.65], [6.32, 10.34, 16.83], [5.06, 8.29, 17.57], [6.32, 2.75, 17.56], [6.32, 6.21, 18.28], [5.06, 0.75, 18.48], [5.06, 4.18, 19.13], [6.32, 9.77, 19.3], [5.06, 7.68, 19.93], [6.32, 2.18, 20.07], [6.32, 5.64, 20.7], [5.06, 0.12, 21.1], [7.58, 5.63, 2.32], [8.85, 0.13, 2.72], [8.85, 7.69, 3.34], [7.58, 2.15, 3.49], [8.85, 4.24, 4.12], [7.58, 9.68, 4.29], [7.58, 6.25, 4.93], [8.85, 0.69, 5.14], [7.58, 2.74, 5.87], [8.85, 8.24, 5.86], [8.85, 4.8, 6.57], [7.58, 10.24, 6.79], [7.58, 6.8, 7.44], [8.85, 1.26, 7.61], [7.58, 3.35, 8.24], [8.85, 8.79, 8.38], [8.87, 5.36, 9.01], [7.58, 10.84, 9.39], [7.58, 7.2, 9.97], [8.84, 2.04, 10.01], [7.58, 4.09, 10.64], [8.86, 9.1, 10.78], [8.9, 5.95, 11.7], [8.85, 0.4, 11.76], [8.86, 3.7, 12.65], [7.58, 9.53, 12.8], [8.84, 7.53, 13.48], [7.59, 1.78, 13.44], [7.59, 5.4, 14.05], [8.85, 10.92, 14.37], [8.85, 3.31, 15.05], [7.59, 8.9, 15.2], [8.84, 6.8, 15.86], [7.59, 1.32, 15.97], [7.59, 4.76, 16.64], [8.85, 10.34, 16.83], [7.58, 8.29, 17.57], [8.85, 2.75, 17.56], [8.85, 6.21, 18.28], [7.59, 0.75, 18.48], [7.58, 4.18, 19.13], [8.85, 9.77, 19.3], [7.58, 7.67, 19.93], [8.85, 2.19, 20.07], [8.85, 5.64, 20.7], [7.58, 0.12, 21.1], [2.53, 6.03, 11.74]]}, "notes_on_the_results": {"doubts": ["For Pd in place of Cu, with one Cu vacancy, at the boundary: in this narrow cell it can travel through its periodic image, by a closed row of displaced atoms or by leaving a part of itself behind, which is no lone defect's route. Such forms, and the hops whose proposed paths do so, were set aside. ", "For Pd as an interstitial, or on a site beside an interstitial Cu atom, at the boundary: in this narrow cell it can travel through its periodic image, by a closed row of displaced atoms or by leaving a part of itself behind, which is no lone defect's route. Such forms, and the hops whose proposed paths do so, were set aside. "]}, "run_times": ["search for forms and paths on the learned potential PET-MAD, 29 runs (107 to 225 atoms): 2 to 4,101 s each on 8 vCPUs (AMD EPYC, AMD EPYC 9755, Intel Xeon).", "search for forms and paths on the learned potential PET-MAD, 4 runs (223 to 225 atoms): 2,583 to 8,171 s each on 16 vCPUs (AMD EPYC 9755).", "force constants on the learned potential PET-MAD, from which DFT's optimiser starts, 35 runs (223 to 225 atoms): 93 to 469 s each on 8 vCPUs (AMD EPYC 9755).", "r²SCAN relaxations of forms, paths and saddles in the DFT code, 48 runs (223 to 225 atoms): 10 to 156 s each on one H100.", "r²SCAN single point, with a search for lower electronic states, in the DFT code, 33 runs (107 to 225 atoms): 32 to 95 s each on one H100.", "PBEsol stresses of the perfect crystal, for its lattice, in the DFT code (1 atoms): 4 s on 16 vCPUs (AMD EPYC).", "PBEsol single point, with a search for lower electronic states, in the DFT code, 12 runs (223 to 225 atoms): 36 to 44 s each on one H100.", "RPBE stresses of the perfect crystal, for its lattice, in the DFT code (1 atoms): 5 s on 16 vCPUs (AMD EPYC).", "RPBE single point, with a search for lower electronic states, in the DFT code, 12 runs (223 to 225 atoms): 34 to 59 s each on one H100.", "r²SCAN single point, with a search for lower electronic states, in the DFT code (224 atoms): 56 s on one H200.", "PBEsol single point, with a search for lower electronic states, in the DFT code (224 atoms): 35 s on one H200.", "RPBE single point, with a search for lower electronic states, in the DFT code (224 atoms): 37 s on one H200.", "r²SCAN relaxations of forms, paths and saddles in the DFT code, 8 runs (107 to 108 atoms): 165 to 440 s each on 8 vCPUs (AMD EPYC, AMD EPYC 9755).", "PBEsol single point, with a search for lower electronic states, in the DFT code, 5 runs (107 to 108 atoms): 311 to 649 s each on 8 vCPUs (AMD EPYC, AMD EPYC 9755).", "RPBE single point, with a search for lower electronic states, in the DFT code, 5 runs (107 to 108 atoms): 339 to 712 s each on 8 vCPUs (AMD EPYC, AMD EPYC 9755).", "r²SCAN single point, with a search for lower electronic states, in the DFT code (108 atoms): 371 s on 16 vCPUs (AMD EPYC)."]}